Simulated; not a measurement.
{"formula": "AsSO5", "space_group": "P-1", "property": "large polarons", "method": {"name": "r²SCAN, by Fröhlich's model and Feynman's solution of it, from the band masses, the Born charges and the vibrations at Γ", "program": "dft", "known_error": "In our tests on six simple semiconductors and halides, the electrons' coupling lay within 20% of the value that follows from measurements in five (listed by Devreese, arXiv:cond-mat/0004497) and was half of it in CuCl (whose measured phonon we took from memory), and holes, edges of d or f bands and compounds of Pb, Bi or Po weren't tested."}, "notes": ["The remaining notes are on the crystal's structure and ground state.", "The gap in r²SCAN is typically 20 to 30% too narrow, by our tests."], "caution": "Some of these results are doubtful; see the notes after them.", "structure": {"cell": {"a": 5.069, "b": 5.497, "c": 6.893, "alpha": 107.24, "beta": 105.12, "gamma": 99.22}, "sites": [["As", "1a", 0, 0, 0], ["As", "1b", 0, 0, 0.5], ["S", "2i", 0.342, 0.665, 0.2579], ["O", "2i", 0.0966, 0.942, 0.7317], ["O", "2i", 0.1154, 0.6791, 0.3611], ["O", "2i", 0.3164, 0.389, 0.1416], ["O", "2i", 0.3223, 0.8189, 0.1153], ["O", "2i", 0.3799, 0.227, 0.5622]], "relaxed_in": "r²SCAN", "starting_structure": "a calculated one from the Alexandria database"}, "values": {"electron_frohlich_coupling": null, "electron_polaron_binding_meV": null, "electron_polaron_mass_m_e": null, "hole_frohlich_coupling": null, "hole_polaron_binding_meV": null, "hole_polaron_mass_m_e": null, "mean_longitudinal_polar_phonon_meV": null}, "ground_state": {"method": "r²SCAN", "program": "dft", "energy_above_hull_meV_per_atom": 99, "magnetic_order": "none"}, "notes_on_the_results": {"notes": ["A vibration at Γ is imaginary, at 81i cm⁻¹, so the crystal would distort. That vibration's kinetic energy is 58% As and 39% O. The model can't be solved with that vibration. ε∞, which doesn't depend on the vibrations, is 3.99."]}, "run_times": {"this_property": ["r²SCAN DFPT Γ-point phonons, permittivity and Born charges with their ground state (14 atoms, 96 k-points, further k-points of its own for the field's response): 45 s on 16 vCPUs (Intel Xeon).", "r²SCAN single point with band energies (14 atoms, 60 k-points, bands at 189 k-points): 7 s on 16 vCPUs (AMD EPYC).", "r²SCAN single point with band energies, 3 runs (14 atoms, 60 k-points): from 9 s (bands at 8 k-points) to 15 s (bands at 15 k-points) on 4 vCPUs (Intel Xeon), summing to 34 s.", "Together these used 16 vCPU-minutes."]}}